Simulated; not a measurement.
{"material": "Nb(110) on HfC(001) (rock salt structure)", "family": "metal films on conducting carbides and nitrides", "design": {"metal": "Nb(110)", "substrate": "HfC(001)"}, "interface": "Nb(110) on HfC(001) (rock salt structure)", "metal_structure": "bcc", "model": "A clean film on a clean face, at 0 K. It is strained to a common cell with at least six of its atoms to a layer, and never to a smaller one or a multiple of that, even where the two lattices match, so it usually meets the face at many different sites. The work of adhesion is the work to part them, or twice the metal's surface energy if that is less. The contact angle follows from it by the Young–Dupré equation.", "method": "r²SCAN+rVV10 with PAW at 450 eV, in the DFT code. The learned potential PET-MAD searched for the face's reconstruction and the film's placing, and DFT relaxed the lowest that it found, with the ceramic's lower half held and the film's outer layers rigid. There is no dipole correction. Each material's crystal and surface energy, and an insulator's band edges, were calculated once beforehand, and aren't among this design's timed runs.", "check_against_measurements": {"summary": "The work of adhesion was compared with published wetting, mostly read at second hand (Samsonov 1980, Xiao 1996, Nicholas 1998, Frage 2002, and others). Nearly all is of liquid drops, whose works were divided by 0.78, the median ratio of the liquids' measured tensions to the calculated surface energies. Only six pairs on these crystals were scored, too few for a verdict. Changes between Ag, Cu, Co and Ni on TiN were 0.89 J/m² off, against 1.68 for predicting none. The one change of substrate was 2.7 J/m² off, against a single doubtful angle for Co on ZrN, so the least change is supported only for a change of metal. On TiN and TiC, Ag, Cu, Co and Sn came out 0.5 to 1.2 J/m² too high. Pairs that reacted in the laboratory or were disputed were left out, though some are allowed here, such as Co on TiC. The angle was not scored, and the height is unchecked. Those six are all on the rock salt structure. Two that were found later, Cu on Mo₂C and Ag on Ti₂SnC, were missed by 0.1 and 0.2 J/m². The second was calculated to wet fully, so its value is just twice silver's surface energy. The other structures are unchecked, as are films of Sb, Bi and compounds.", "properties": {"work of adhesion": {"bar": "missed, with an error in a change of 1.30 J/m² where at most 0.45 was allowed, on 4 independent changes where 8 were needed", "least_change_taken_as_resolved": "1.5 J/m²"}}}, "caution": "Some of these results are doubtful; see the notes after them.", "work_of_adhesion_J_per_m2": 3.28, "work_to_part_J_per_m2": 3.28, "work_to_part_before_sides_relax_J_per_m2": 4.3, "work_to_part_by_PET_MAD_J_per_m2": 2.9, "given_back_as_sides_relax_J_per_m2": {"film": 0.77, "ceramic": 0.25}, "contact_angle_degrees": 71, "metal_surface_energy_J_per_m2": 2.48, "ceramic_surface_energy_mean_of_both_faces_J_per_m2": 2.18, "first_layer_above_highest_ceramic_atom_angstrom": 1.96, "first_layer_to_nearest_ceramic_atom": {"Nb–C": {"least_angstrom": 2.19, "mean_angstrom": 2.5, "film_atoms": 7, "film_atoms_near_the_least": 5, "near_means_within_angstrom": 0.35}, "Nb–Hf": {"least_angstrom": 2.82, "mean_angstrom": 2.98, "film_atoms": 7, "film_atoms_near_the_least": 7, "near_means_within_angstrom": 0.35}}, "in_the_top_angstrom_of_a_cell_of_the_bare_face": "1 C and 1 Hf", "area_angstrom2": 53.6, "film_principal_strains": [0.0036, -0.0065], "angle_as_laid_between_film_shortest_in_plane_bond_and_face_shortest_repeat_degrees": 9.5, "k_mesh": [6, 2, 1], "structure_relaxed_by_PET_MAD": {"cell_angstrom": [[3.274, 3.274, 0.0], [-9.822, 6.548, 0.0], [0.0, 0.0, 27.532]], "elements": ["C", "C", "C", "C", "C", "Hf", "Hf", "Hf", "Hf", "Hf", "C", "C", "C", "C", "C", "Hf", "Hf", "Hf", "Hf", "Hf", "C", "C", "C", "C", "C", "Hf", "Hf", "Hf", "Hf", "Hf", "C", "C", "C", "C", "C", "Hf", "Hf", "Hf", "Hf", "Hf", "Nb", "Nb", "Nb", "Nb", "Nb", "Nb", "Nb", "Nb", "Nb", "Nb", "Nb", "Nb", "Nb", "Nb", "Nb", "Nb", "Nb", "Nb", "Nb", "Nb", "Nb", "Nb", "Nb", "Nb", "Nb", "Nb", "Nb", "Nb"], "positions_angstrom": [[-4.911, 8.185, 5.5], [-1.637, 4.911, 5.5], [-4.911, 4.911, 5.5], [-8.185, 8.185, 5.5], [-1.637, 1.636, 5.5], [-6.548, 6.548, 5.581], [-3.274, 3.274, 5.581], [-3.274, 6.548, 5.581], [0.0, 0.0, 5.581], [0.0, 3.274, 5.581], [-6.548, 6.548, 7.819], [-3.274, 3.274, 7.819], [-3.274, 6.548, 7.819], [0.0, 0.0, 7.819], [-0.0, 3.274, 7.819], [-4.911, 8.185, 7.819], [-1.637, 4.911, 7.819], [-4.911, 4.911, 7.819], [1.637, 1.637, 7.819], [-1.637, 1.637, 7.819], [-4.91, 8.184, 10.245], [-1.636, 4.91, 10.088], [-4.923, 4.923, 10.145], [1.651, 1.623, 10.144], [-1.636, 1.636, 10.087], [-6.547, 6.55, 10.129], [-3.277, 3.281, 10.081], [-3.29, 6.568, 10.147], [0.02, -0.015, 10.146], [0.006, 3.272, 10.081], [-6.548, 6.551, 12.892], [-3.259, 3.261, 12.427], [-3.217, 6.494, 12.524], [3.222, 3.33, 12.521], [-0.01, 3.287, 12.427], [-4.908, 8.187, 12.568], [-1.607, 4.887, 12.267], [-4.857, 4.862, 12.348], [-8.231, 8.238, 12.346], [-1.66, 1.665, 12.267], [-2.811, 6.085, 14.68], [-2.25, 8.798, 15.02], [-4.906, 8.183, 15.55], [-4.288, 10.835, 15.016], [-7.0, 10.275, 14.674], [-6.673, 13.223, 14.596], [0.136, 6.415, 14.598], [-1.38, 4.655, 17.151], [-0.881, 7.427, 17.255], [-3.655, 6.928, 17.44], [-3.265, 9.816, 17.47], [-6.156, 9.429, 17.438], [-5.658, 12.203, 17.252], [-8.428, 11.703, 17.15], [-2.564, 5.839, 19.702], [-2.097, 8.645, 19.702], [-4.903, 8.178, 19.702], [-4.435, 10.984, 19.702], [-7.242, 10.516, 19.702], [-6.774, 13.322, 19.702], [0.242, 6.307, 19.702], [-1.395, 4.67, 22.032], [-0.927, 7.476, 22.032], [-3.734, 7.008, 22.032], [-3.266, 9.815, 22.032], [-6.072, 9.347, 22.032], [-5.605, 12.153, 22.032], [-8.411, 11.686, 22.032]]}, "structure_relaxed_by_DFT": {"cell_angstrom": [[3.274, 3.274, 0.0], [-9.822, 6.548, 0.0], [0.0, 0.0, 27.532]], "elements": ["C", "C", "C", "C", "C", "Hf", "Hf", "Hf", "Hf", "Hf", "C", "C", "C", "C", "C", "Hf", "Hf", "Hf", "Hf", "Hf", "C", "C", "C", "C", "C", "Hf", "Hf", "Hf", "Hf", "Hf", "C", "C", "C", "C", "C", "Hf", "Hf", "Hf", "Hf", "Hf", "Nb", "Nb", "Nb", "Nb", "Nb", "Nb", "Nb", "Nb", "Nb", "Nb", "Nb", "Nb", "Nb", "Nb", "Nb", "Nb", "Nb", "Nb", "Nb", "Nb", "Nb", "Nb", "Nb", "Nb", "Nb", "Nb", "Nb", "Nb"], "positions_angstrom": [[-4.911, 8.185, 5.5], [-1.637, 4.911, 5.5], [-4.911, 4.911, 5.5], [-8.185, 8.185, 5.5], [-1.637, 1.636, 5.5], [-6.548, 6.548, 5.581], [-3.274, 3.274, 5.581], [-3.274, 6.548, 5.581], [0.0, 0.0, 5.581], [0.0, 3.274, 5.581], [-6.548, 6.548, 7.819], [-3.274, 3.274, 7.819], [-3.274, 6.548, 7.819], [0.0, 0.0, 7.819], [0.0, 3.274, 7.819], [-4.911, 8.185, 7.819], [-1.637, 4.911, 7.819], [-4.911, 4.911, 7.819], [1.637, 1.637, 7.819], [-1.637, 1.637, 7.819], [-4.911, 8.184, 10.228], [-1.638, 4.912, 10.084], [-4.925, 4.925, 10.139], [1.652, 1.622, 10.139], [-1.635, 1.635, 10.084], [-6.548, 6.548, 10.104], [-3.274, 3.274, 10.078], [-3.287, 6.561, 10.131], [0.014, -0.014, 10.131], [0.0, 3.273, 10.078], [-6.547, 6.546, 12.925], [-3.258, 3.257, 12.419], [-3.228, 6.501, 12.507], [3.23, 3.318, 12.508], [-0.015, 3.288, 12.419], [-4.91, 8.184, 12.573], [-1.612, 4.886, 12.279], [-4.86, 4.859, 12.358], [-8.234, 8.235, 12.359], [-1.66, 1.659, 12.279], [-2.817, 6.088, 14.682], [-2.258, 8.801, 15.014], [-4.911, 8.181, 15.61], [-4.291, 10.838, 15.016], [-7.003, 10.277, 14.682], [-6.67, 13.218, 14.6], [0.124, 6.422, 14.6], [-1.381, 4.654, 17.119], [-0.872, 7.415, 17.238], [-3.628, 6.899, 17.401], [-3.272, 9.816, 17.446], [-6.191, 9.462, 17.401], [-5.673, 12.221, 17.238], [-8.437, 11.708, 17.119], [-2.569, 5.841, 19.627], [-2.101, 8.647, 19.627], [-4.908, 8.18, 19.627], [-4.44, 10.986, 19.627], [-7.246, 10.518, 19.627], [-6.778, 13.324, 19.627], [0.238, 6.309, 19.627], [-1.4, 4.672, 21.958], [-0.932, 7.478, 21.958], [-3.738, 7.01, 21.958], [-3.27, 9.817, 21.958], [-6.077, 9.349, 21.958], [-5.609, 12.155, 21.958], [-8.415, 11.688, 21.958]]}, "notes_on_the_results": {"warnings": ["The ceramic's top, from which the height is taken, is at its highest C, and 0.49 Å above the bare face's. Of the atoms in its outer 1 Å, 1 of 5 C has risen by 0.49 Å and 1 of 5 Hf has risen by 0.22 Å. The rest have kept their heights within 0.1 Å."]}, "run_times": ["search of a film's placings with PET-MAD (68 atoms): 48 s on 16 vCPUs (AMD EPYC).", "r²SCAN+rVV10 relaxation of a slab, 5 runs (28 to 68 atoms): 72 to 171 s each on 16 vCPUs (AMD EPYC, Intel Xeon)."]}